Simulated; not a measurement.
{"formula": "La2MgP2", "space_group": "P4/mbm", "property": "relaxed structure and formation energy", "method": {"name": "r²SCAN", "program": "dft", "known_error": "On compounds other than oxides and halides in our tests, it missed measured formation enthalpies by 0.06 eV per atom and volumes by 1.6% on average. Its competing phases and elements may have used any of our builds. Put on one zero, their energies agreed within 0.13 meV per atom in nine of ten, but about one magnetic run in fifty ended in another state."}, "notes": ["A learned potential took the relaxation's first steps, and DFT finished it. No distortion of lower symmetry was looked for, except any that an order of spins or orbitals brings, so the crystal may be unstable against one.", "The hull is built from a list of measured and predicted phases of these elements, in the same method. Most of those were relaxed by a learned potential and then loosely by DFT, which in a few left the potential's cell as it was.", "The states at the Fermi level are averaged over about 0.1 eV.", "The formation energy is relative to double hcp La, hcp Mg and black P (measured enthalpies usually start from red P or else from white P, which lies higher).", "Our list of phases has no other structure of this formula, so none was compared."], "values": {"formation_energy_eV_per_atom": -1.335, "energy_above_hull_meV_per_atom": 123, "cohesive_energy_eV_per_atom": 4.6, "band_gap_eV": 0.0, "states_at_fermi_level_per_eV_per_atom": 0.12, "unenhanced_sommerfeld_coefficient_mJ_per_K2_per_mol_of_atoms": 0.29, "density_g_per_cm3": 4.95, "volume_Å3_per_atom": 24.43, "magnetic_order": "none", "dimensions_of_bonding": 3, "is_polar": false, "nearest_neighbours_Å": {"La–P": 2.89, "Mg–P": 2.92}, "neighbours": {"La": "6 P (2 at 2.89 and 4 at 3.16 Å), 3 La (1 at 3.32 and 2 at 4.04 Å) and 4 Mg at 3.58 Å [LaP₆ trigonal prism]", "Mg": "4 P at 2.92 Å and 8 La at 3.58 Å", "P": "6 La (2 at 2.89 and 4 at 3.16 Å) and 2 Mg at 2.92 Å"}, "lowest_mixture_of_other_formulas": [{"formula": "LaP", "space_group": "Fm-3m", "share_of_atoms": 0.8, "formation_energy_eV_per_atom": -1.823, "structure_is_from": "the Materials Project"}, {"formula": "Mg", "share_of_atoms": 0.2}], "energy_above_that_mixture_meV_per_atom": 123}, "structure": {"cell": {"a": 7.778, "c": 4.039}, "sites": [["La", "4g", 0.1511, 0.6511, 0], ["Mg", "2b", 0, 0, 0.5], ["P", "4h", 0.3395, 0.8395, 0.5]], "relaxed_in": "r²SCAN", "before_relaxation": {"source": "a calculated one from the Alexandria database", "space_group": "P4/mbm", "cell": {"a": 7.769, "c": 4.022}, "sites": [["La", "4g", 0.1515, 0.6515, 0], ["Mg", "2b", 0, 0, 0.5], ["P", "4h", 0.3408, 0.8408, 0.5]]}}, "notes_on_the_results": {"notes": ["Through its 6 P, La shares faces with 3 La, edges with 6 La and 4 Mg, and corners with 8 La (La–P–La 148°) and 4 Mg. Through its 4 P, Mg shares edges with 8 La, and corners with 8 La and 4 Mg (Mg–P–Mg 141°).", "No lower state came from starting with parallel spins.", "It has no gap, as the valence and conduction bands overlap, by at least 0.38 eV."]}, "run_times": {"relaxation_and_ground_state": ["The learned potential PET-MAD, first guess at the structure, which DFT may not use (10 atoms): 16 s on 4 vCPUs (AMD EPYC).", "r²SCAN single point, 5 runs (10 atoms): from 16 s to 55 s (both of those: 160 k-points, spin-polarised, light settings) on 4 vCPUs (Intel Xeon), summing to 2.8 min.", "r²SCAN relaxation (10 atoms, 160 k-points, 5 steps): 12 s on 16 vCPUs (Intel Xeon).", "r²SCAN single point with band energies, 2 runs (10 atoms, 180 k-points): 13 s (bands at 109 k-points) and 18 s (bands at 314 k-points) on 16 vCPUs (Intel Xeon).", "r²SCAN single point with band energies, 2 runs (10 atoms, 180 k-points): 17 s (bands at 14 k-points) and 17 s (bands at 10 k-points) on 4 vCPUs (Intel Xeon).", "Together these used 26 vCPU-minutes."]}}